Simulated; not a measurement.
{"formula": "AgGa5Se4S4", "space_group": "P-42m", "property": "Seebeck coefficient against doping and temperature", "of": {"carriers": "electrons"}, "method": {"name": "Boltzmann equation at a constant relaxation time, on HSE06's bands with spin–orbit coupling, as our own script fitted them to its levels and r²SCAN's", "program": "The DFT code and BoltzTraP2 26.3.1", "known_error": "In our tests on 16 doped crystals with gaps under 1 eV in r²SCAN, it missed 66 measured coefficients by 20 μV/K in the median, and nine in ten by under 70. Our checks add no k-points between the lines that a note describes, so a value can occasionally be off by several times what they show, above all where many bands cross near an edge, as in a supercell."}, "notes": ["Each mass is that of one parabolic band with as many electrons and the same conductivity or Seebeck coefficient.", "The values without an axis are for grains of all orientations side by side.", "While one sign of carrier conducts, the coefficient depends on how the relaxation time changes with energy, and not on its length. The second set of values has scattering in proportion to the density of states, which in doped crystals missed measurements by more, nearly always falling short, and sometimes had the wrong sign.", "Doping only moves the Fermi level in the static crystal's bands, which is crude at 10²¹ per cm³. Phonon drag and polarons are left out, and whether the crystal can be so doped or so heated isn't calculated.", "The remaining notes are on the crystal's structure and ground state.", "r²SCAN puts Cu's and Ag's filled d levels too high, so such a compound's gap is typically 0.6 to 1.1 eV too narrow, and can close."], "caution": "Some of these results are doubtful; see the notes after them.", "structure": {"cell": {"a": 5.365, "c": 11.431}, "sites": [["Ag", "1a", 0, 0, 0], ["Ga", "1b", 0.5, 0.5, 0.5], ["Ga", "4m", 0, 0.5, 0.2694], ["Se", "4n", 0.2672, 0.2672, 0.146], ["S", "4n", 0.243, 0.243, 0.606]], "relaxed_in": "r²SCAN", "starting_structure": "a calculated one, made by putting other elements into a structure from the Materials Project or the Crystallography Open Database and relaxing it with the learned potential PET-OMat"}, "values": {"net_doping_per_cm3": [1e+18, 1e+19, 1e+20, 1e+21], "seebeck_coefficient_microvolt_per_K": {"300 K": [-297, -124, -46, null], "600 K": [-392, -206, -96, null], "900 K": [-467, -277, -144, null]}, "seebeck_coefficient_with_scattering_by_density_of_states_microvolt_per_K": {"300 K": [-250, -85, 14, null], "600 K": [-334, -147, -6, null], "900 K": [-385, -192, -34, null]}, "seebeck_coefficient_by_axis_microvolt_per_K": {"a": {"300 K": [-297, -124, -46, null], "600 K": [-393, -206, -98, null], "900 K": [-469, -279, -148, null]}, "c": {"300 K": [-297, -124, -45, null], "600 K": [-392, -205, -93, null], "900 K": [-463, -273, -136, null]}}, "conductivity_over_relaxation_time_1e18_per_ohm_m_s": {"300 K": [0.13, 1.2, 9.5, null], "600 K": [0.12, 1.1, 9.3, null], "900 K": [0.11, 1.0, 8.8, null]}, "conductivity_over_relaxation_time_by_axis_1e18_per_ohm_m_s": {"a": {"300 K": [0.13, 1.2, 9.9, null], "600 K": [0.12, 1.2, 9.6, null], "900 K": [0.11, 1.1, 9.2, null]}, "c": {"300 K": [0.12, 1.1, 8.9, null], "600 K": [0.11, 1.1, 8.6, null], "900 K": [0.099, 0.96, 8.0, null]}}, "undoped_seebeck_coefficient_microvolt_per_K": {"900 K": -441}, "undoped_seebeck_coefficient_with_scattering_by_density_of_states_microvolt_per_K": {"900 K": -801}, "undoped_seebeck_coefficient_by_axis_microvolt_per_K": {"a": {"900 K": -295}, "c": {"900 K": -900}}, "undoped_conductivity_over_relaxation_time_1e18_per_ohm_m_s": {"900 K": 0.00083}, "undoped_conductivity_over_relaxation_time_by_axis_1e18_per_ohm_m_s": {"a": {"900 K": 0.00095}, "c": {"900 K": 0.0006}}, "undoped_carriers_of_each_sign_per_cm3": {"900 K": 6100000000000000.0}, "fermi_level_above_the_conduction_band_bottom_eV": {"300 K": [-0.02, 0.07, 0.3, null], "600 K": [-0.1, 0.03, 0.28, null], "900 K": [-0.21, -0.02, 0.24, null]}, "conductivity_mass_in_electron_masses": {"300 K": [0.22, 0.23, 0.3, null], "600 K": [0.24, 0.25, 0.3, null], "900 K": [0.27, 0.27, 0.32, null]}, "seebeck_mass_in_electron_masses": {"300 K": [0.21, 0.22, 0.33, null], "600 K": [0.23, 0.23, 0.37, null], "900 K": [0.27, 0.28, 0.41, null]}, "highest_power_factor_over_relaxation_time_1e10_W_per_m_K2_s": {"300 K": 4.1, "600 K": 14, "900 K": 28}, "doping_at_that_power_factor_per_cm3": {"300 K": 3e+20, "600 K": 4e+20, "900 K": 5e+20}, "seebeck_coefficient_at_that_power_factor_microvolt_per_K": {"300 K": -41, "600 K": -68, "900 K": -91}, "with_a_coefficient_of_at_least_100_microvolt_per_K": {"highest_power_factor_over_relaxation_time_1e10_W_per_m_K2_s": {"300 K": 1.9, "600 K": 7.4, "900 K": 28}, "doping_at_that_power_factor_per_cm3": {"300 K": 8e+18, "600 K": 8e+19, "900 K": 4e+20}, "seebeck_coefficient_at_that_power_factor_microvolt_per_K": {"300 K": -136, "600 K": -100, "900 K": -101}}, "gap_of_these_bands_eV": 1.49}, "ground_state": {"method": "r²SCAN", "program": "dft", "energy_above_hull_meV_per_atom": 13, "magnetic_order": "none"}, "notes_on_the_results": {"notes": ["The bands are r²SCAN's, corrected by a fit to HSE06's own levels at 36 k-points. Near the edges the fit misses a point that is left out of it by about 2 meV, on average.", "The bands have a gap of 1.49 eV, against a gap of 0.94 eV in r²SCAN with spin–orbit coupling.", "Within 0.3 eV of their bottom, the conduction bands have minima at Γ (one valley).", "The sums count the calculated bands' states within 1.2 eV of the band edges, with BoltzTraP2's limit on the Fermi function's argument (fd._FD_XMAX) set to 60. For the second set, our script finds the mean squared velocity at each energy in bins of 0.005 meV, on up to eight randomly shifted k-meshes.", "BoltzTraP2 interpolated the bands from 652 k-points that symmetry leaves distinct, and misses further points near the edges by about 1 meV. The crystal's lattice planes lie up to 11.4 Å apart, so each k-point near a band edge was put on a line of 16 across the zone, at right angles to those planes. As a check, the sums were repeated with lines of half as many, and with a Fourier series that is smoother from one line to the next, each time with other random shifts. That changes the given tables of Seebeck coefficients and conductivities by 2% or less, with a coefficient's size taken as at least 86 μV/K and at most 500.", "The undoped values hang on the gap, and the coefficient above all on the assumption that electrons and holes have the same relaxation time. At 900 K they hold only for a perfect crystal, since a real one's defects can outnumber so few carriers. At 300 and 600 K so few carriers cross the gap that they aren't given.", "A null Seebeck coefficient at one doping is where the Fermi level would lie over 0.5 eV beyond the gap, which wasn't calculated.", "The highest power factor is sought among the dopings of 10¹⁷ to 10²¹ per cm³ that give the coefficient the carriers' own sign, and leave the Fermi level within 0.5 eV of the gap. At 900 K it is still rising at one of those limits. At 300, 600 and 900 K its coefficient is under 100 μV/K in size, so the carriers' own conduction of heat would leave a poor thermoelectric."]}, "run_times": {"this_property": ["r²SCAN+SOC single point with band energies, 6 runs (14 atoms, 64 k-points): from 26 s (bands at 6 k-points) to 98 s (bands at 50 k-points) on 16 vCPUs (Intel Xeon), summing to 6.8 min.", "Gaussian-process model of a hybrid's correction to the bands, 3 runs: 2 s each on 4 vCPUs (Intel Xeon), summing to 6 s.", "HSE06+SOC single point with band energies, 4 runs (14 atoms, 18 k-points, light settings): from 3.1 min (bands at 9 k-points) to 3.7 min (bands at 6 k-points) on 32 vCPUs (Intel Xeon), summing to 13 min.", "r²SCAN+SOC single point with band energies, 5 runs (14 atoms, 64 k-points): from 82 s to 2.5 min (both of those: bands at 81 k-points) on 16 vCPUs (Intel Xeon), summing to 9.5 min.", "BoltzTraP2, band interpolation and Boltzmann transport, 3 runs (14 atoms, 10 bands): from 13 s (343 irreducible k-points) to 16 s (652 irreducible k-points) on 4 vCPUs (AMD EPYC), summing to 45 s.", "BoltzTraP2, band interpolation and search for valleys (14 atoms, 10 bands, 251 irreducible k-points): 4 s on 4 vCPUs (AMD EPYC).", "Together these used 11 vCPU-hours."]}}